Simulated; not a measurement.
{"formula": "C28H16Cu2FeN12", "space_group": "P-1", "property": "Bader charges", "method": {"name": "r²SCAN+rVV10, with Bader's analysis of the density", "program": "our DFT code", "known_error": "In our tests on over 100 crystals, our DFT code's and VASP's mean charges of an element differed by 0.01 e in the median, and by about 0.3 e at most, in perchlorates, where our DFT code's match a calculation with all the electrons."}, "notes": ["Sites are numbered by element in the order of the structure's list, and are given only where an element's atoms differ by 0.05 e or more.", "A Bader charge is not an oxidation state: in a salt it's usually smaller, and in an alloy it also counts how the atoms share the space.", "Our own script averages the atoms' charges, and gives any maximum of the density on a bond between two like atoms of a non-metal or metalloid to those atoms.", "The remaining notes are on the crystal's structure and ground state.", "The gap in r²SCAN+rVV10 is typically 20 to 30% too narrow, by our tests."], "structure": {"cell": {"a": 6.69, "b": 7.605, "c": 13.37, "alpha": 75.41, "beta": 84.65, "gamma": 80.38}, "sites": [["Fe", "1a", 0, 0, 0], ["Cu", "2i", 0.4348, 0.398, 0.082], ["C", "2i", 0.0087, 0.8386, 0.2177], ["C", "2i", 0.0361, 0.6034, 0.7638], ["C", "2i", 0.0604, 0.2433, 0.6825], ["C", "2i", 0.0617, 0.7098, 0.6646], ["C", "2i", 0.0892, 0.6588, 0.3881], ["C", "2i", 0.1902, 0.5702, 0.8314], ["C", "2i", 0.2449, 0.7796, 0.6368], ["C", "2i", 0.2688, 0.242, 0.6592], ["C", "2i", 0.2742, 0.8943, 0.5364], ["C", "2i", 0.275, 0.2205, 0.0748], ["C", "2i", 0.3149, 0.651, 0.0364], ["C", "2i", 0.3172, 0.0879, 0.8375], ["C", "2i", 0.3939, 0.7401, 0.7091], ["C", "2i", 0.3969, 0.1599, 0.7389], ["N", "2i", 0.1166, 0.0879, 0.8591], ["N", "2i", 0.1721, 0.1294, 0.0511], ["N", "2i", 0.1988, 0.7872, 0.0223], ["N", "2i", 0.2175, 0.5731, 0.4399], ["N", "2i", 0.2918, 0.9892, 0.4547], ["N", "2i", 0.3662, 0.6381, 0.8052], ["H", "2i", 0.0557, 0.259, 0.3902], ["H", "2i", 0.1034, 0.4526, 0.2094], ["H", "2i", 0.1686, 0.8395, 0.1974], ["H", "2i", 0.1736, 0.4882, 0.9099], ["H", "2i", 0.3256, 0.3065, 0.5825], ["H", "2i", 0.4137, 0.0283, 0.9017], ["H", "2i", 0.4405, 0.8478, 0.2754], ["H", "2i", 0.4641, 0.2055, 0.3108]], "relaxed_in": "r²SCAN+rVV10", "starting_structure": "a measured one from the Crystallography Open Database"}, "values": {"mean_charges_e": {"Fe": 1.41, "Cu": 0.67, "C": 0.41, "N": -1.34, "H": 0.12}, "charges_of_unlike_sites_e": {"C1": 0.58, "C2": 0.0, "C3": 0.09, "C4": 0.0, "C5": 0.94, "C6": 0.53, "C7": 0.09, "C8": 0.0, "C9": 0.95, "C10": 0.74, "C11": 0.68, "C12": 0.52, "C13": 0.59, "C14": 0.0, "N1": -1.28, "N2": -1.46, "N3": -1.42, "N4": -1.27, "N5": -1.28, "N6": -1.31, "H1": 0.12, "H2": 0.09, "H3": 0.12, "H4": 0.12, "H5": 0.14, "H6": 0.14, "H7": 0.09, "H8": 0.12}, "mean_basin_volumes_Å3": {"Fe": 7.6, "Cu": 13.1, "C": 10.6, "N": 17.4, "H": 6.1}}, "ground_state": {"method": "r²SCAN+rVV10", "program": "our DFT code", "energy_above_hull_meV_per_atom": 283, "magnetic_order": "none"}, "notes_on_the_results": {"notes": ["The remaining notes are on the crystal's structure and ground state.", "Its volume ends 6% smaller than in the measured structure from which it began. The calculation leaves out thermal and zero-point expansion."]}, "run_times": {"this_property": ["Our DFT code, r²SCAN+rVV10 single point with Bader charges (59 atoms, 80 k-points): 63 s on 16 vCPUs (AMD EPYC)."]}}